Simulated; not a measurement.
{"formula": "NaLaEuF6", "space_group": "P3", "property": "band gap", "method": {"name": "HSE06, without phonons or spin–orbit coupling", "program": "our DFT code", "known_error": "In our tests on three rock-salt chalcogenides of divalent europium, HSE06's gap was 1 to 1.5 eV narrower than the measured one, and we have no test on its other compounds."}, "notes": ["With divalent europium this gap depends on the code: VASP's is usually about 0.3 eV narrower than our DFT code's.", "HSE06 with spin–orbit coupling isn't set up here for magnets.", "The remaining notes are on the crystal's structure and ground state.", "r²SCAN can make the volume of a compound of divalent Eu 5% too small.", "r²SCAN puts europium's filled 4f states too high, so the real gap may be much wider than r²SCAN's.", "r²SCAN can choose the wrong magnetic order, or give one to a crystal that really has none."], "caution": "The crystal's structure or ground state is in some doubt; see the notes after the results.", "structure": {"cell": {"a": 6.177, "c": 3.846}, "sites": [["Na", "1a", 0, 0, 0], ["La", "1b", "1/3", "2/3", 0.2826], ["Eu", "1c", "2/3", "1/3", 0.7649], ["F", "3d", 0.094, 0.3908, 0.7809], ["F", "3d", 0.3766, 0.2996, 0.2666]], "relaxed_in": "r²SCAN", "starting_structure": "a guess, made by putting other elements into another crystal's structure, and relaxing or resizing it with learned potentials"}, "values": {"band_gap_eV": 3.22, "gap_type": "direct", "valence_top_at": "Γ", "conduction_bottom_at": "Γ", "least_direct_gap_eV": 3.22, "band_gap_with_spin_orbit_eV": null}, "ground_state": {"method": "r²SCAN", "program": "our DFT code", "energy_above_hull_meV_per_atom": 0, "band_gap_eV": 0.65, "magnetic_order": "ferromagnetic", "kind_of_order_is_decided_in_this_method": false}, "notes_on_the_results": {"notes": ["Both edges belong to the majority spin.", "The valence bands are as high at A, to within 0.01 eV.", "The remaining notes are on the crystal's structure and ground state.", "The magnetic order is undecided, since the lowest states are too close to rank with confidence."]}, "run_times": {"this_property": ["Our DFT code, HSE06 single point with band energies (9 atoms, 72 k-points, bands at 4 k-points, spin-polarised): 50 s on 16 vCPUs (Intel Xeon)."]}}